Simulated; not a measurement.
{"formula": "Ca2Sc4P3O2", "space_group": "I4/mmm", "property": "relaxed structure and formation energy", "method": {"name": "r²SCAN", "program": "dft", "known_error": "On compounds other than oxides and halides in our tests, it missed measured formation enthalpies by 0.06 eV per atom and volumes by 1.6% on average. Its competing phases and elements may have used any of our builds. Put on one zero, their energies agreed within 0.13 meV per atom in nine of ten, but about one magnetic run in fifty ended in another state."}, "notes": ["A learned potential took the relaxation's first steps, and DFT finished it. No distortion of lower symmetry was looked for, except any that an order of spins or orbitals brings, so the crystal may be unstable against one.", "The hull is built from a list of measured and predicted phases of these elements, in the same method. Most of those were relaxed by a learned potential and then loosely by DFT, which in a few left the potential's cell as it was.", "In our tests the cohesive energies of 22 transition metals missed by 0.4 eV per atom on average, and a compound carries its elements' errors in proportion.", "The states at the Fermi level are averaged over about 0.1 eV.", "A label such as P1 counts that element's sites, in the structure's order.", "Our list of phases has no other structure of this formula, so none was compared."], "structure": {"cell": {"a": 4.216, "c": 22.104}, "sites": [["Ca", "4e", 0, 0, 0.3032], ["Sc", "8g", 0, 0.5, 0.0777], ["P", "2a", 0, 0, 0], ["P", "4e", 0, 0, 0.1679], ["O", "4e", 0, 0, 0.411]], "relaxed_in": "r²SCAN", "before_relaxation": {"source": "a calculated one from the Alexandria database", "space_group": "I4/mmm", "cell": {"a": 4.238, "c": 22.147}, "sites": [["Ca", "4e", 0, 0, 0.3028], ["Sc", "8g", 0, 0.5, 0.0775], ["P", "2a", 0, 0, 0], ["P", "4e", 0, 0, 0.1676], ["O", "4e", 0, 0, 0.4111]]}}, "values": {"formation_energy_eV_per_atom": -2.097, "energy_above_hull_meV_per_atom": 38, "cohesive_energy_eV_per_atom": 5.38, "band_gap_eV": 0.0, "states_at_fermi_level_per_eV_per_atom": 0.39, "unenhanced_sommerfeld_coefficient_mJ_per_K2_per_mol_of_atoms": 0.92, "density_g_per_cm3": 3.25, "volume_Å3_per_atom": 17.86, "magnetic_order": "none", "dimensions_of_bonding": 3, "is_polar": false, "nearest_neighbours_Å": {"Sc–O": 2.12, "Ca–O": 2.38, "Sc–P": 2.72}, "neighbours": {"Ca": "1 O at 2.38 Å and 5 P (1 at 2.99 and 4 at 3.05 Å) [CaOP₅ octahedron, angles 78 to 102°]", "Sc": "2 O at 2.12 Å (167° apart), 4 P (2 at 2.72 and 2 at 2.90 Å), 5 Sc (4 at 2.98 and 1 at 3.43 Å) and 2 Ca at 3.37 Å [ScO₂P₄ octahedron, angles 83 to 102°]", "P1": "8 Sc at 2.72 Å", "P2": "4 Sc at 2.90 Å and 5 Ca (1 at 2.99 and 4 at 3.05 Å)", "O": "4 Sc at 2.12 Å and 1 Ca at 2.38 Å"}, "shortest_distances_of_other_pairs_Å": {"Ca–Ca": 3.8}, "lowest_mixture_of_other_formulas": [{"formula": "Sc3P2", "space_group": "Pnma", "share_of_atoms": 0.455, "formation_energy_eV_per_atom": -1.425, "structure_is_from": "the Materials Project"}, {"formula": "Ca4P2O", "space_group": "I4/mmm", "share_of_atoms": 0.255, "formation_energy_eV_per_atom": -1.907, "structure_is_from": "the Materials Project"}, {"formula": "CaSc2O4", "space_group": "Pnma", "share_of_atoms": 0.255, "formation_energy_eV_per_atom": -3.692, "structure_is_from": "the Materials Project"}, {"formula": "ScP", "space_group": "Fm-3m", "share_of_atoms": 0.036, "formation_energy_eV_per_atom": -1.693, "structure_is_from": "the Materials Project"}], "energy_above_that_mixture_meV_per_atom": 38}, "notes_on_the_results": {"notes": ["Through its 5 P and 1 O, Ca shares faces with 4 Sc, edges with 8 Ca, and corners with 4 Ca (Ca–P–Ca 156°) and 12 Sc. Through its 4 P and 2 O, Sc shares faces with 2 Ca and 4 Sc, edges with 3 Sc, and corners with 6 Ca and 8 Sc (Sc–O/P–Sc 114 to 180°).", "The formation energy is relative to fcc Ca, hcp Sc (ferromagnetic in r²SCAN, unlike the real metal; the moments lower that metal by about 40 meV per Sc atom), black P (measured enthalpies usually start from red P or else from white P, which lies higher) and O₂ molecules.", "No lower state came from starting with parallel or opposed spins."]}, "run_times": {"relaxation_and_ground_state": ["The learned potential PET-MAD, first guess at the structure, which DFT may not use (11 atoms): 13 s on 4 vCPUs (AMD EPYC).", "r²SCAN single point, 9 runs (11 atoms): from 7 s (243 k-points, light settings) to 20 s (243 k-points, spin-polarised, light settings) on 4 vCPUs (AMD EPYC), summing to 2.0 min.", "r²SCAN single point, 3 runs (spin-polarised, light settings): from 6 s (11 atoms, 243 k-points) to 11 s (22 atoms, 100 k-points) on 16 vCPUs (AMD EPYC), summing to 27 s.", "r²SCAN relaxation (11 atoms, 243 k-points, 5 steps): 12 s on 16 vCPUs (AMD EPYC).", "r²SCAN single point with band energies (11 atoms, 256 k-points, bands at 106 k-points): 9 s on 16 vCPUs (AMD EPYC).", "Together these used 22 vCPU-minutes."]}}